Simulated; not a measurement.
{"formula": "Cr2RhWO8", "space_group": "Cmmm", "property": "altermagnetism and spin splitting", "method": {"name": "r²SCAN+U (U = 1 eV on Cr and 3 eV on W)", "program": "dft", "known_error": "Its classing of a given order agreed with a second analysis for all 137 antiferromagnets in our tests, so it is as sure as the calculated order and structure."}, "notes": ["The values leave out spin–orbit coupling.", "The remaining notes are on the crystal's structure and ground state.", "In our tests on oxides, the gap in r²SCAN with a U missed measured ones by 0.5 eV on average, and was about as often too wide as too narrow.", "r²SCAN+U can choose the wrong magnetic order, or give one to a crystal that really has none."], "structure": {"cell": {"a": 6.374, "b": 6.55, "c": 5.967}, "sites": [["Cr", "4k", 0, 0, 0.2453], ["Rh", "2b", 0.5, 0, 0], ["W", "2c", 0.5, 0, 0.5], ["O", "4g", 0.1947, 0, 0], ["O", "4h", 0.199, 0, 0.5], ["O", "8n", 0, 0.3022, 0.2636]], "relaxed_in": "r²SCAN+U (U = 1 eV on Cr and 3 eV on W)", "starting_structure": "a calculated one from the Alexandria database"}, "values": {"is_altermagnet": false, "largest_spin_moment_within_a_sphere_μB": 2.27}, "ground_state": {"method": "r²SCAN+U", "program": "dft", "energy_above_hull_meV_per_atom": 23, "magnetic_order": "antiferromagnetic"}, "notes_on_the_results": {"notes": ["In the calculated order, spins are parallel out to 3.04 Å, and opposed in all of the Cr–Cr pairs at 4.57 Å and in all at 5.43 Å. The real crystal's pattern can be another.", "It isn't an altermagnet, since a translation takes one spin's atoms to the other's, which makes the two spins' bands the same at every k-point. None of the orders that were searched is one."]}}